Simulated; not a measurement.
{"formula": "Nb2VW3Mo6", "space_group": "Immm", "property": "optical response and colour of a metal", "method": {"name": "r²SCAN", "program": "dft", "known_error": "In our tests on 21 metals, its reflectance near 633 nm missed the measured one by 4 percentage points in the median, but by 19 to 28 in copper, TiN and AuAl₂, and in an earlier test by 38 in VN."}, "notes": ["The spectrum is that of independent particles, without local fields or spin–orbit coupling. The free electrons' damping isn't calculated, but taken as 0.1 eV. The transitions between bands are smeared by 0.1 eV, and their lifetimes, which would smooth peaks and dips, are left out.", "A reflectance is a flat surface's at normal incidence, and the colour is that of its mirror reflection in daylight. They and ε are means over polarisations. The film is free-standing and has that mean ε, and the sunlight is AM1.5G. The sphere is far smaller than the wavelength, and a value for a range is a mean over photon energy.", "The lowest plasmon is taken as the first energy at which ε₁ rises through zero with an ε₂ under 2, or under 5 if that zero is sharp. The strongest peak of energy loss can lie far higher. Over 8 eV ε₁ often grazes zero, so the plasmon can be many eV wide, and another zero could have counted. Its energy hasn't been tested against measurement."], "structure": {"cell": {"a": 4.483, "b": 8.942, "c": 9.482}, "sites": [["Nb", "4i", 0, 0, 0.3316], ["V", "2a", 0, 0, 0], ["W", "2d", 0.5, 0, 0.5], ["W", "4j", 0.5, 0, 0.1629], ["Mo", "4h", 0, 0.2543, 0.5], ["Mo", "8l", 0, 0.2498, 0.1653]], "relaxed_in": "r²SCAN", "starting_structure": "a calculated one from the Alexandria database"}, "values": {"unscreened_plasma_energy_of_free_electrons_eV": 6.82, "least_unscreened_plasma_energy_over_polarisations_eV": 6.53, "polarisation_of_plasmon_and_onset": "none, as they are those of the mean ε", "lowest_plasmon_eV": 11.07, "interband_onset_eV": null, "reflectance_percent": {"450 nm": 59, "550 nm": 58, "633 nm": 61, "650 nm": 61}, "permittivity_at_633_nm": {"ε1": -2.6, "ε2": 28}, "interband_ε2": {"0.5 eV": 48, "0.75 eV": 32, "1 eV": 36, "1.25 eV": 37, "1.5 eV": 33, "2 eV": 27, "3 eV": 21, "5 eV": 22}, "plasmonic_quality_−ε1/ε2_at_633_nm": 0.09, "colour_CIELAB": {"L*": 81, "a*": 2, "b*": 0, "C*": 2}, "sunlight_absorbed_by_an_opaque_piece_percent": 34, "daylight_through_a_10_nm_film_percent": 16, "width_of_hyperbolic_range_eV": 0.0, "absorption_of_a_small_sphere_in_water_um2_per_um3": {"400 to 700 nm": 10, "700 to 1350 nm": 3.8}, "mean_interband_ε2_from_800_to_2500_nm": 36}, "ground_state": {"method": "r²SCAN", "program": "dft", "energy_above_hull_meV_per_atom": 39, "magnetic_order": "none"}, "notes_on_the_results": {"notes": ["The free electrons' plasma energy is 6.82 eV (7.1 along a, 6.5 along b and 6.8 along c). The mean ε₁ first rises through zero at 2.21 eV, but with an ε₂ of 26 that is too damped to count as a plasmon. The lowest zero that is sharp, or has little loss, is the plasmon at 11.07 eV.", "Up to 8 eV, the mean ε₂ of the transitions between bands has a local peak of 23 at 4.2 eV. It is already over 1 at 0.3 eV, the lowest energy that is looked at, so no onset is given. A clear window, in which it stays under 1 just above the plasmon, is looked for only where the plasmon lies under 5 eV.", "At 633 nm, depending on the polarisation, it reflects 59% along a, 60% along b and 62% along c, a contrast of 3 points.", "The absorption of a small sphere of it in water has no strong, clear peak between 0.5 and 5 eV, but rises to 23 μm² per μm³ by 5 eV. The sphere's plasmon needs ε₁ near −3.5 and a small ε₂.", "From 3.18 eV to 3.44 eV, ε₁ is negative for one polarisation and positive for another, and that is the widest of several such stretches. But to count as hyperbolic it has to be larger in size than ε₂ in both, and no such range is 0.05 eV wide. Within that stretch it comes nearest at 3.25 eV, where ε is −1.3 + 20i along a, 1.2 + 18i along b and 0.19 + 19i along c."]}, "run_times": {"this_property": ["r²SCAN single point with independent-particle optics (12 atoms, 320 k-points, 80-point k-mesh for the optics, 202 bands, k·p interpolation between the k-points): 3.0 min on 4 vCPUs (AMD EPYC)."]}}